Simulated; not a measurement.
{"material": "amorphous SiO₂/largely crystalline HfO₂ with an oxide layer of 50% Al and 50% Y", "family": "dipole layers between amorphous silica and largely crystalline hafnia", "design": {"dopant": "Y", "codopant": "Al", "share": 50}, "added_cations_1e14_per_cm2": {"Al": 3.63, "Y": 3.63}, "method": "Learned potentials made this structure. NEP89 quenched the two films, and PET-MAD relaxed them, and then, with every mass set to 25 u, melted the middle of the stack at 5000 K, held it at 3200 K for 4.5 ps, cooled it to 1400 K in 9 ps and then to 100 K, and relaxed it. r²SCAN at 500 eV (PAW, Γ point, dipole correction) then relaxed it for up to 12 steps, towards 0.12 eV/Å. Atoms tagged 0 stayed where the potentials put them, and those tagged 2 moved as one body. The undoped stacks' and crystalline oxides' values were calculated beforehand in the DFT code, with the same PAW files. A threshold shift is the vacuum step of a blank, which is the same stack with a layer of HfO₂, less this stack's.", "check_against_measurements": "This method missed its check: for six elements, differences between mean shifts were 0.32 V off, where 0.25 was allowed and predicting no change gives 0.44. That supports a large change's direction, and not its size. The other quantities are unchecked. Measured with Al alone, in other stacks: +40 mV for each 10¹⁴/cm² (Suarez-Segovia et al., IEEE Electron Device Letters), and +0.12 V for 0.56 nm of its oxide (Zheng et al., IEEE Transactions on Electron Devices, 2022). Measured with Y alone, in other stacks: −0.14 V for 0.1 nm of its oxide, and −0.22 V for 0.7 nm (Zheng et al., IEEE Transactions on Electron Devices, 2022).", "limits": "There is no silicon channel, gate metal or fixed charge, and the layer was put at the interface by hand. The potentials have no explicit long-range electrostatics. PET-MAD's energies favour large dipoles more than r²SCAN's do, so it probably exaggerates differences between layers. The slab's free faces can set its gap. The melt's height is fixed by an assumed volume for each oxide, which the added thickness mostly repeats.", "note": "This is one small glass. Its step scatters from glass to glass by 0.6 to 1.2 V, depending on the layer, so only the mean of many is a prediction. A state's shares are as the DFT code divides it among the atoms, and another division would give other shares.", "zero_of_the_shifts": "The blank only adds HfO₂ to HfO₂, which should shift nothing, yet its vacuum step lies 0.26 ± 0.05 V from that of the stack with no layer, for an unknown cause. So the zero of these shifts is unsure by about that much, and those from the blank were mostly more negative than the measured ones. This layer's mean shift is negative from the blank and positive from the stack with no layer, so the calculation doesn't show which way it moves a threshold.", "threshold_shift_of_all_cells_V": {"mean": -0.181, "standard_error": 0.07, "cells": 128, "mean_from_the_stack_with_no_layer": 0.084}, "r2SCAN": {"vacuum_step_hafnia_less_silica_eV": -1.003, "slab_gap_eV": 4.299, "highest_filled_state_shares": {"Si": 0.0, "O": 0.96, "Hf": 0.04, "Y": 0.0, "Al": 0.0}, "lowest_empty_state_shares": {"Si": 0.0, "O": 0.4, "Hf": 0.57, "Y": 0.03, "Al": 0.0}, "threshold_shift_V": -0.602, "largest_force_left_eV_per_angstrom": 0.084, "dopants": {"Al": {"effective_coordination_number": 3.94, "oxygen_bond_angstrom": 1.777, "share_of_its_oxygens_on_Si": 0.43, "share_of_its_oxygens_on_Hf": 0.5}, "Y": {"effective_coordination_number": 5.05, "oxygen_bond_angstrom": 2.256, "share_of_its_oxygens_on_Si": 0.37, "share_of_its_oxygens_on_Hf": 0.58}}, "Si_O_Si_bridges": 42, "oxygens_on_one_Si": 12, "O_O_bonds": 0}, "structure_from_the_learned_potentials": {"cell_angstrom": [10.5, 10.5, 29.0], "elements": "Si Si O O Si O O Si O Si Si Si O O O O Si Si O O O O Si O O O O O Si O Si O O O O O Si O Si O Si O O O O O O O O O Si O Si Si Si Si O Si O O O O O Si Si O O O O O O Si O Hf O Hf O O O O O O O O O Hf O Hf Hf O O O O O O Hf Hf O Hf Hf O O O O O O Hf Hf O Hf Hf Hf O O Hf O Hf O O Hf O Hf O O Hf Hf O Hf O O O O O O Hf O O O O Hf O Hf O O O Y O O Al O Y O Al Y O Y O O O Al O O Al O", "tags": "01100001000110100010110101011010010101101011100000010111000111101101010122212111112121121221121211112112222111212221222222221211222111221122111111111111111111111111", "positions_angstrom": [[4.136, 7.156, 6.416], [7.186, 9.482, 11.7], [6.145, 1.561, 12.908], [8.192, 3.64, 8.734], [0.783, 10.255, 6.068], [3.46, 0.611, 9.1], [5.888, 6.121, 8.634], [2.875, 6.471, 10.87], [10.328, 5.417, 8.013], [1.398, 2.364, 6.561], [1.23, 7.497, 5.987], [7.496, 4.264, 14.787], [8.471, 9.769, 12.627], [1.045, 3.868, 6.137], [2.616, 2.82, 10.076], [9.166, 0.664, 8.933], [3.33, 0.616, 7.492], [4.938, 7.411, 9.031], [6.664, 4.674, 13.497], [4.761, 0.127, 6.953], [7.025, 10.41, 14.864], [7.675, 2.862, 11.204], [5.347, 4.935, 7.612], [3.084, 0.888, 11.792], [4.253, 4.158, 8.522], [8.096, 5.444, 15.686], [7.31, 9.97, 7.169], [1.532, 6.483, 9.931], [8.778, 6.958, 10.967], [4.71, 5.647, 6.297], [8.634, 3.764, 10.273], [0.608, 2.029, 7.942], [0.932, 1.259, 5.432], [1.001, 0.761, 10.178], [3.703, 7.352, 7.975], [3.679, 4.976, 10.988], [5.804, 9.42, 7.237], [5.208, 2.706, 10.624], [10.37, 3.653, 14.423], [8.168, 1.87, 6.787], [10.417, 1.628, 9.357], [9.794, 10.191, 6.664], [5.88, 9.42, 12.732], [6.815, 0.32, 10.762], [9.025, 7.779, 14.77], [0.265, 6.257, 5.544], [1.03, 7.616, 7.616], [5.348, 8.243, 6.169], [2.071, 10.156, 7.086], [5.714, 8.797, 8.741], [7.937, 3.423, 7.161], [10.053, 2.953, 10.243], [8.584, 0.428, 7.411], [2.56, 1.199, 10.327], [3.991, 3.642, 10.04], [10.086, 6.796, 13.838], [6.418, 3.913, 6.984], [10.377, 4.962, 6.45], [2.784, 7.264, 5.559], [4.165, 7.39, 10.43], [9.683, 7.166, 12.295], [8.576, 5.333, 10.753], [1.008, 7.246, 14.394], [0.256, 6.779, 8.781], [6.437, 1.837, 11.33], [7.472, 7.983, 11.025], [2.973, 2.084, 6.863], [9.575, 7.451, 9.617], [0.846, 8.879, 5.217], [2.767, 6.877, 12.434], [8.918, 4.305, 6.206], [5.792, 0.201, 13.761], [3.283, 0.21, 23.719], [9.903, 7.208, 22.256], [5.769, 1.959, 21.956], [6.778, 5.426, 19.584], [5.766, 5.458, 21.963], [4.596, 3.742, 20.1], [7.157, 3.248, 19.539], [0.52, 3.723, 15.9], [6.584, 3.35, 15.868], [2.084, 1.234, 18.066], [0.517, 8.956, 21.963], [0.018, 6.474, 17.445], [0.515, 5.459, 21.969], [8.466, 7.002, 16.815], [9.863, 3.728, 20.111], [1.99, 1.959, 23.348], [1.843, 2.982, 17.178], [8.531, 3.707, 23.724], [8.492, 1.964, 21.76], [6.652, 7.706, 16.633], [9.777, 0.19, 20.109], [3.245, 1.965, 21.764], [5.732, 1.396, 17.566], [9.902, 3.708, 22.253], [3.646, 8.949, 19.639], [1.95, 1.221, 15.502], [8.794, 2.025, 19.677], [5.679, 1.802, 19.478], [5.767, 8.957, 21.96], [9.668, 7.312, 20.17], [3.805, 7.901, 14.825], [3.243, 8.956, 21.767], [3.281, 3.708, 23.722], [8.489, 5.457, 21.767], [1.989, 5.457, 23.352], [8.194, 8.918, 19.719], [4.344, 7.096, 20.09], [4.745, 7.274, 16.412], [1.988, 8.957, 23.351], [1.634, 7.574, 17.644], [8.531, 0.211, 23.714], [8.53, 7.208, 23.726], [7.238, 8.956, 23.348], [9.014, 8.85, 17.907], [9.906, 0.208, 22.247], [6.09, 3.707, 23.773], [3.24, 5.457, 21.766], [7.24, 1.959, 23.344], [3.28, 7.207, 23.721], [4.655, 0.209, 22.249], [6.092, 0.21, 23.774], [0.84, 3.706, 23.78], [10.378, 5.599, 19.346], [7.238, 5.457, 23.351], [5.449, 5.192, 18.1], [3.349, 5.336, 19.415], [0.842, 0.209, 23.774], [0.84, 7.21, 23.783], [6.09, 7.209, 23.776], [9.683, 0.066, 15.234], [7.254, 0.497, 19.674], [6.926, 7.427, 19.721], [4.652, 3.708, 22.248], [8.492, 8.954, 21.765], [4.096, 8.968, 17.636], [1.748, 4.199, 18.738], [0.518, 1.96, 21.96], [4.652, 7.206, 22.25], [4.52, 0.199, 20.083], [2.586, 1.702, 13.56], [8.382, 5.598, 18.462], [1.262, 9.219, 16.522], [1.679, 6.545, 19.546], [0.31, 10.446, 18.175], [4.842, 5.453, 15.491], [8.754, 3.116, 14.631], [8.58, 9.523, 14.335], [0.762, 2.684, 13.487], [3.848, 0.542, 16.694], [3.607, 3.318, 13.61], [5.166, 4.157, 16.62], [4.549, 5.14, 13.356], [1.766, 9.031, 19.1], [7.894, 1.53, 16.188], [9.371, 1.692, 17.781], [1.813, 9.761, 13.715], [3.762, 3.124, 16.799], [2.408, 8.088, 13.752], [10.052, 5.163, 13.854], [3.219, 6.38, 17.518], [0.937, 10.258, 15.131], [4.414, 0.522, 14.533]]}, "structure_after_r2SCAN": {"cell_angstrom": [10.5, 10.5, 29.0], "elements": "Si Si O O Si O O Si O Si Si Si O O O O Si Si O O O O Si O O O O O Si O Si O O O O O Si O Si O Si O O O O O O O O O Si O Si Si Si Si O Si O O O O O Si Si O O O O O O Si O Hf O Hf O O O O O O O O O Hf O Hf Hf O O O O O O Hf Hf O Hf Hf O O O O O O Hf Hf O Hf Hf Hf O O Hf O Hf O O Hf O Hf O O Hf Hf O Hf O O O O O O Hf O O O O Hf O Hf O O O Y O O Al O Y O Al Y O Y O O O Al O O Al O", "tags": "01100001000110100010110101011010010101101011100000010111000111101101010122212111112121121221121211112112222111212221222222221211222111221122111111111111111111111111", "positions_angstrom": [[4.136, 7.156, 6.416], [7.011, 9.41, 11.606], [5.957, 1.441, 12.869], [8.192, 3.64, 8.734], [0.783, 10.255, 6.068], [3.46, 0.611, 9.1], [5.888, 6.121, 8.634], [2.832, 6.456, 10.826], [10.328, 5.417, 8.013], [1.398, 2.364, 6.561], [1.23, 7.497, 5.987], [7.045, 4.046, 14.644], [8.236, 9.64, 12.615], [1.045, 3.868, 6.137], [2.577, 2.789, 10.066], [9.166, 0.664, 8.933], [3.33, 0.616, 7.492], [4.938, 7.411, 9.031], [6.225, 4.445, 13.344], [4.761, 0.127, 6.953], [6.652, 10.171, 14.764], [7.616, 2.789, 11.204], [5.347, 4.935, 7.612], [2.999, 0.793, 11.768], [4.253, 4.158, 8.522], [7.635, 5.257, 15.494], [7.31, 9.97, 7.169], [1.504, 6.474, 9.893], [8.669, 6.911, 10.902], [4.71, 5.647, 6.297], [8.576, 3.714, 10.288], [0.608, 2.029, 7.942], [0.932, 1.259, 5.432], [0.972, 0.736, 10.153], [3.703, 7.352, 7.975], [3.6, 4.95, 10.942], [5.804, 9.42, 7.237], [5.148, 2.676, 10.605], [9.925, 3.44, 14.297], [8.168, 1.87, 6.787], [10.402, 1.634, 9.352], [9.794, 10.191, 6.664], [5.627, 9.332, 12.53], [6.73, 0.289, 10.703], [8.73, 7.576, 14.702], [0.265, 6.257, 5.544], [1.03, 7.616, 7.616], [5.348, 8.243, 6.169], [2.071, 10.156, 7.086], [5.714, 8.797, 8.741], [7.937, 3.423, 7.161], [10.016, 2.937, 10.259], [8.584, 0.428, 7.411], [2.528, 1.166, 10.305], [3.951, 3.616, 10.015], [9.808, 6.605, 13.79], [6.418, 3.913, 6.984], [10.377, 4.962, 6.45], [2.784, 7.264, 5.559], [4.134, 7.368, 10.421], [9.534, 7.093, 12.256], [8.466, 5.286, 10.732], [0.759, 6.965, 14.365], [0.256, 6.779, 8.781], [6.352, 1.786, 11.322], [7.346, 7.918, 10.918], [2.973, 2.084, 6.863], [9.536, 7.412, 9.599], [0.846, 8.879, 5.217], [2.61, 6.799, 12.386], [8.918, 4.305, 6.206], [5.472, 0.054, 13.622], [2.686, -0.084, 23.559], [9.305, 6.913, 22.095], [5.172, 1.664, 21.795], [6.347, 5.175, 19.491], [5.169, 5.163, 21.802], [3.999, 3.409, 19.936], [6.597, 2.958, 19.389], [0.047, 3.458, 15.783], [6.131, 3.169, 15.75], [1.595, 0.958, 17.891], [-0.08, 8.662, 21.803], [-0.468, 6.187, 17.278], [-0.082, 5.164, 21.808], [8.024, 6.737, 16.703], [9.295, 3.445, 19.958], [1.392, 1.664, 23.187], [1.394, 2.721, 17.045], [7.934, 3.412, 23.564], [7.895, 1.669, 21.599], [6.237, 7.509, 16.517], [9.224, -0.104, 19.94], [2.648, 1.671, 21.603], [5.213, 1.144, 17.403], [9.305, 3.414, 22.092], [3.08, 8.675, 19.513], [1.572, 1.032, 15.341], [8.231, 1.741, 19.532], [5.098, 1.538, 19.324], [5.17, 8.663, 21.8], [9.125, 6.999, 20.012], [3.462, 7.843, 14.802], [2.646, 8.662, 21.606], [2.683, 3.413, 23.561], [7.892, 5.163, 21.607], [1.391, 5.162, 23.192], [7.664, 8.687, 19.55], [3.794, 6.824, 19.949], [4.332, 7.091, 16.361], [1.391, 8.662, 23.19], [1.134, 7.297, 17.448], [7.934, -0.084, 23.554], [7.932, 6.913, 23.565], [6.64, 8.662, 23.188], [8.558, 8.584, 17.762], [9.308, -0.086, 22.086], [5.493, 3.412, 23.613], [2.643, 5.163, 21.605], [6.642, 1.664, 23.184], [2.682, 6.913, 23.56], [4.058, -0.086, 22.089], [5.495, -0.085, 23.613], [0.243, 3.412, 23.619], [9.894, 5.307, 19.194], [6.64, 5.162, 23.19], [4.97, 4.967, 18.034], [2.845, 5.065, 19.249], [0.245, -0.086, 23.613], [0.242, 6.916, 23.623], [5.492, 6.914, 23.616], [9.315, -0.132, 15.223], [6.699, 0.207, 19.504], [6.416, 7.173, 19.548], [4.054, 3.413, 22.088], [7.894, 8.66, 21.605], [3.671, 8.724, 17.562], [1.208, 3.941, 18.598], [-0.08, 1.665, 21.8], [4.055, 6.911, 22.089], [3.952, -0.071, 19.933], [2.186, 1.572, 13.442], [7.894, 5.302, 18.295], [0.904, 9.01, 16.353], [1.171, 6.287, 19.358], [-0.217, 10.181, 17.977], [4.442, 5.282, 15.421], [8.306, 2.92, 14.481], [8.239, 9.32, 14.306], [0.329, 2.49, 13.347], [3.381, 0.211, 16.526], [3.155, 3.194, 13.577], [4.719, 3.962, 16.537], [4.151, 4.987, 13.314], [1.232, 8.759, 18.904], [7.373, 1.334, 16.091], [8.841, 1.444, 17.65], [1.398, 9.555, 13.572], [3.299, 2.968, 16.737], [2.082, 7.932, 13.704], [9.686, 4.978, 13.753], [2.736, 6.145, 17.36], [0.55, 10.071, 14.994], [4.084, 0.364, 14.379]]}, "run_times": ["melt and quench of 2 cells with the learned potential PET-MAD, 64 runs (164 atoms): 1,967 to 5,320 s each on 4 vCPUs (AMD EPYC, Intel Xeon).", "r²SCAN relaxation, 128 runs (164 atoms): 101 to 835 s each on 16 vCPUs (AMD EPYC, Intel Xeon).", "HSE06 single point, 4 runs (164 atoms): 487 to 615 s each on 16 vCPUs (AMD EPYC)."]}